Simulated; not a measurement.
{"formula": "CsFePuS3", "space_group": "P2_1/m", "property": "magnetic ground state among collinear orders", "method": {"name": "r²SCAN+rVV10", "program": "dft", "known_error": "On compounds of Ce, Yb and the actinides in our tests, it told rightly whether a magnet has a net moment or is an antiferromagnet in 29 of 41, and gave moments to 30 of 43 that have no magnetic order."}, "notes": ["The moments are spins alone, and a site's is that within a sphere whose radius is about 0.4 of its atom's shortest bond.", "A label such as S1 counts that element's sites, in the structure's order.", "The values with spin–orbit coupling rest on a further run, with no atom moved and the spins started along c. All the others leave it out. A small change in an actinide's spin doesn't show that the coupling matters little.", "The polarisation is averaged over about 0.1 eV.", "A partly filled 5f shell has several states in r²SCAN, and a calculation can end in one that is up to 0.1 eV per atom above the lowest, with another gap and another ranking of the magnetic orders.", "The moments on plutonium are the spins alone, without the orbital moment, which opposes the spin and is usually as large or larger. The real moments on plutonium, and their order, may be quite different, or they may vanish. With five 5f electrons plutonium's real moment is about 1 μB at most, and with six it is zero, so a larger spin here doesn't mean a larger real moment.", "The fillings of the 5f orbitals in these states weren't compared, so some of the difference between them may not be a coupling of the spins.", "r²SCAN+rVV10 can give a metal moments that are too large, or that the real one lacks, and can choose the wrong order.", "r²SCAN puts the magnetic metals Cr, Fe and Co too low in energy beside many of their compounds, so this crystal's energy above the hull may be too high."], "caution": "Some of these results are doubtful; see the notes after them.", "values": {"magnetic_order": "ferrimagnetic", "kind_of_order_is_decided_in_this_method": false, "net_moment_μB_per_formula_unit": 1.0, "magnetisation_T": 0.068, "site_moments_μB": {"Fe": -3.24, "Pu": 4.59, "S1": -0.12, "S2": -0.09, "S3": -0.16}, "spin_polarisation_at_fermi_level_percent": 100, "whole_band_gap_of_the_insulating_spin_eV": 2.72, "with_spin_orbit": {"sizes_of_spin_moments_μB": {"Fe": 3.22, "Pu": 4.39, "S": 0.12}, "net_spin_moment_μB_per_formula_unit": 0.86}, "without_it_on_the_same_k_points": {"sizes_of_spin_moments_μB": {"Fe": 3.24, "Pu": 4.59, "S": 0.12}, "net_spin_moment_μB_per_formula_unit": 1.0}, "list_of_orders": [{"order": "spins opposed in none of the Fe–Fe pairs at 2.72 Å, all of the Fe–Pu pairs at 3.49 Å, none of the Pu–Pu pairs at 4.02 Å and none of the Fe–Pu pairs at 7.61 Å", "energy_meV_per_magnetic_atom": -77}, {"order": "the ground state's order (spins opposed in none of the Fe–Fe pairs at 2.72 Å, all of the Fe–Pu pairs at 3.49 Å, none of the Pu–Pu pairs at 4.02 Å and all of the Fe–Pu pairs at 7.61 Å)", "energy_meV_per_magnetic_atom": -77}, {"order": "spins opposed in none of the Fe–Fe pairs at 2.72 Å, all of the Fe–Pu pairs at 3.49 Å, all of the Pu–Pu pairs at 4.02 Å and none of the Fe–Pu pairs at 7.61 Å", "energy_meV_per_magnetic_atom": -70}, {"order": "spins opposed in all of the Fe–Fe pairs at 2.72 Å, all of the Fe–Pu pairs at 3.49 Å, none of the Pu–Pu pairs at 4.02 Å and all of the Fe–Pu pairs at 7.61 Å", "energy_meV_per_magnetic_atom": -17.8}, {"order": "parallel spins", "energy_meV_per_magnetic_atom": 0}]}, "structure": {"cell": {"a": 9.479, "b": 4, "c": 9.612, "beta": 110.6}, "sites": [["Cs", "2e", 0.2067, 0.25, 0.2347], ["Fe", "2e", 0.0712, 0.25, 0.5898], ["Pu", "2e", 0.6679, 0.25, 0.1555], ["S", "2e", 0.127, 0.25, 0.8416], ["S", "2e", 0.5326, 0.25, 0.8495], ["S", "2e", 0.8126, 0.25, 0.4659]], "relaxed_in": "r²SCAN+rVV10", "starting_structure": "a calculated one from the Alexandria database"}, "ground_state": {"method": "r²SCAN+rVV10", "program": "dft", "energy_above_hull_meV_per_atom": 34}, "notes_on_the_results": {"notes": ["By their coarse meshes of k-points, the list's energies can be several meV off.", "The magnetic order is undecided, since the lowest states are too close to rank with confidence. One of them has opposed spins and no net moment, and the values are for another. Spins are parallel out to 2.68 Å, and opposed in all of the Fe–Pu pairs at 3.44 Å and in none of the Fe–Fe pairs at 4.00 Å.", "This is the lowest state found from 26 collinear starts. The list's distances and energies, per Fe or Pu atom, are from rougher runs with fewer k-points, on the structure relaxed from parallel spins. With the two compared states relaxed and with the full k-points, this state lies 86 meV per Fe or Pu atom below parallel spins. The order that is lowest in the list has no final run to set against this one, so the pattern of the opposed spins is in doubt. The list leaves out further states, from −70 up.", "It is a half-metal, with its gap in the minority spin. r²SCAN puts the filled 5f levels of plutonium too high and the empty ones too low, which can close a gap, and then makes its magnetic order and spin polarisation unreliable.", "The ground state's bands, in r²SCAN+rVV10, touch or overlap only slightly, and that functional can close a real gap.", "Spin–orbit coupling takes the ground state's density of states at the Fermi level from 0.12 to 0.16 per eV per atom."]}}